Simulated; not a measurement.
{"formula": "Pb2MgFeO6", "space_group": "R3", "property": "electric field gradients and quadrupole couplings", "method": {"name": "r²SCAN+U (U = 2.5 eV on Fe)", "program": "dft", "known_error": "In our tests on 74 crystals, none a known magnet or with a U, 83 quadrupole couplings lay typically 10% from the measured ones, but small ones can be far off, and in four salts with nearly degenerate d orbitals Fe's Mössbauer splittings were mostly 1.6 to 3 times too large."}, "notes": ["The gradients are for atoms at rest. Vzz is the tensor's principal value of largest size. A coupling is the size of eQVzz/h, for the isotope's tabulated quadrupole moment Q (Stone, IAEA, INDC(NDS)-0833, 2021). A site's number counts its element's sites in the structure's order.", "Spin–orbit coupling is left out, which can move the gradients at and beside Pb. In our tests it moved some heavy elements' by next to nothing, and Bi's in Bi₂Se₃ by over half.", "We haven't compared a gradient at Pb1 and Pb2 with measurement, so the known error doesn't cover it.", "The gradients are those of the magnetic state, whose order, uneven filling of the orbitals or slight distortion can give a site a gradient or an asymmetry that the structure's symmetry forbids. Where it makes a site's atoms differ, the largest is given. An NQR line leaves out the hyperfine field of that order, which would split it.", "The remaining notes are on the crystal's structure and ground state.", "r²SCAN+U can choose the wrong magnetic order, or give one to a crystal that really has none."], "caution": "The crystal's structure or ground state is in some doubt; see the notes after the results.", "values": {"sites": {"Pb1": {"Vzz_1e21_V_per_m2": 16.2, "asymmetry": 0.0}, "Pb2": {"Vzz_1e21_V_per_m2": 14.3, "asymmetry": 0.0}, "Mg": {"Vzz_1e21_V_per_m2": 0.33, "asymmetry": 0.0, "Vzz_axis": "along c", "isotope": "25Mg", "quadrupole_coupling_size_MHz": 1.58, "highest_NQR_line_MHz": 0.473}, "Fe": {"Vzz_1e21_V_per_m2": 2.25, "asymmetry": 0.0}, "O1": {"Vzz_1e21_V_per_m2": 8.17, "asymmetry": 0.1, "isotope": "17O", "quadrupole_coupling_size_MHz": 5.06, "highest_NQR_line_MHz": 1.51}, "O2": {"Vzz_1e21_V_per_m2": 4.85, "asymmetry": 0.75, "isotope": "17O", "quadrupole_coupling_size_MHz": 3.0, "highest_NQR_line_MHz": 0.828}}}, "structure": {"cell": {"a": 5.456, "c": 14.334}, "sites": [["Pb", "3a", 0, 0, 0], ["Pb", "3a", 0, 0, 0.4912], ["Mg", "3a", 0, 0, 0.2158], ["Fe", "3a", 0, 0, 0.7128], ["O", "9b", 0.0486, 0.3572, 0.2833], ["O", "9b", 0.0734, 0.7269, 0.7793]], "relaxed_in": "r²SCAN+U (U = 2.5 eV on Fe)", "starting_structure": "a calculated one from the Alexandria database"}, "ground_state": {"method": "r²SCAN+U", "program": "dft", "energy_above_hull_meV_per_atom": 73, "magnetic_order": "antiferromagnetic"}, "notes_on_the_results": {"notes": ["At Pb1, Pb2, Fe, O1 and O2, a coarser mesh of k-points may change the gradient by up to a quarter, or by 0.04 × 10²¹ V/m² where it is small.", "The remaining notes are on the crystal's structure and ground state.", "The electrons with a U may settle in several states, and this is the lowest that a search found in this cell.", "The crystal comes out as a metal with its U, which suits insulators: a U favours moments, and an order of charges or orbitals that would open a gap can be missed."]}, "run_times": {"this_property": ["r²SCAN+U single point with electric field gradients, 2 runs (20 atoms, spin-polarised): 98 s (392 k-points) and 3.0 min (864 k-points) on 16 vCPUs (Intel Xeon)."]}}